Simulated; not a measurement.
{"formula": "SrLaGaS4", "space_group": "P2_1/m", "property": "orbital make-up of the electronic states", "method": {"name": "r²SCAN+rVV10, with Löwdin's projections of the states", "program": "our DFT code", "known_error": "In our tests on 61 crystals, our DFT code and VASP agreed within 0.05 eV on a centre and 1 point on a share nine times in ten, but another choice of orbitals often changes a share by 10 to 60% of itself, and typically moves a centre by 0.1 eV, or by 0.3 for an early metal's d and 0.7 for a metal's p."}, "notes": ["Our DFT code projects the states on free atoms' orbitals, made orthogonal by Löwdin's method, and our own script averages over energy, so counts and shares are approximate.", "A shell's centre is the mean energy of the middle 80% of its filled states, over all its element's atoms, and its marks are the means around their 10% and 90% points. Its count includes its share of the bonds, so a formally empty shell has one too.", "Energies are from the valence-band top, and states are counted down to −12 eV, or −17 for La 5d, Ga 4s, Ga 4p and S 3p. A shell may have gaps between its marks, so its centre is a mean and needn't be a level. Weight in a distant band can pull a mark far out, and the centre too.", "The shares of the highest filled and the lowest empty state are means over any states that are degenerate with them. Those within 0.3 eV can differ, since a flatter band nearby can outweigh that state.", "The rest of the states lies in shells that aren't named, such as most elements' outer s, or in no orbital, as between the atoms. Most metals' empty p shells aren't projected on, so their neighbours' counts and shares take in part of that weight.", "The empty d shell of Sr is projected on for the shares, and not for the counts.", "The d shells of Sr and La are wide enough to take in part of the neighbours' states, so their weight in the filled states can be too high.", "The f shell of La is empty in the free atom, so its count is mixed in from other states, and its weight in the filled states depends much on the projection.", "r²SCAN puts the empty f levels of La too low, so their share of the lowest empty states can be too high.", "The remaining notes are on the crystal's structure and ground state.", "The gap in r²SCAN+rVV10 is typically 20 to 30% too narrow, by our tests."], "values": {"filled_shells": {"La 5d": {"electrons_per_atom": 1.7, "centre_eV": null, "lower_mark_eV": null, "upper_mark_eV": -1.3}, "La 4f": {"electrons_per_atom": 0.2, "centre_eV": -1.64, "lower_mark_eV": -4.8, "upper_mark_eV": -0.7}, "Ga 4s": {"electrons_per_atom": 0.9, "centre_eV": -8.15, "lower_mark_eV": -13.0, "upper_mark_eV": -5.3}, "Ga 4p": {"electrons_per_atom": 1.8, "centre_eV": null, "lower_mark_eV": null, "upper_mark_eV": -2.4}, "S 3p": {"electrons_per_atom": 4.8, "centre_eV": -2.16, "lower_mark_eV": -4.3, "upper_mark_eV": -0.9}}, "shares_within_0.3_eV_of_the_valence_band_top_percent": {"S 3p": 94, "La 5d": 1, "La 4f": 1, "Ga 4p": 1, "Sr 4d": 1, "the rest": 3}, "shares_within_0.3_eV_of_the_conduction_band_bottom_percent": {"La 5d": 55, "Sr 4d": 23, "S 3p": 7, "La 4f": 5, "Ga 4p": 2, "Ga 4s": 1, "the rest": 8}, "shares_of_the_highest_filled_state_percent": {"S 3p": 95, "La 5d": 2, "Sr 4d": 1, "Ga 4p": 1, "the rest": 2}, "shares_of_the_lowest_empty_state_percent": {"La 5d": 56, "Sr 4d": 26, "S 3p": 5, "Ga 4p": 2, "La 4f": 2, "Ga 4s": 1, "the rest": 8}}, "structure": {"cell": {"a": 6.627, "b": 6.608, "c": 8.152, "beta": 107.62}, "sites": [["Sr", "2e", 0.241, 0.25, 0.4357], ["La", "2e", 0.273, 0.25, 0.9439], ["Ga", "2e", 0.7305, 0.25, 0.8065], ["S", "2e", 0.9218, 0.25, 0.0881], ["S", "2e", 0.9278, 0.25, 0.6268], ["S", "4f", 0.5031, 0.008, 0.2466]], "relaxed_in": "r²SCAN+rVV10", "starting_structure": "a calculated one from the Alexandria database"}, "ground_state": {"method": "r²SCAN+rVV10", "program": "our DFT code", "energy_above_hull_meV_per_atom": 44, "magnetic_order": "none"}, "notes_on_the_results": {"notes": ["Part of La 5d lies far down, among the s bands, which pull its lower mark down to −11.9 eV, and can pull its centre too, which comes out at −3.52 eV, so neither is given as a value.", "Part of Ga 4p lies far down, among the s bands, which pull its lower mark down to −12.6 eV, and can pull its centre too, which comes out at −6.46 eV, so neither is given as a value."]}, "run_times": {"this_property": ["Our DFT code, r²SCAN+rVV10 single point with density of states, 2 runs (14 atoms, 4×4×4 k-mesh, 567-point k-mesh for the density of states): 39 s each on 16 vCPUs (AMD EPYC).", "Of these, the runs added for the analysis of the shells (methods run: r²SCAN+rVV10) used 10 vCPU-minutes.", "Of these, the runs added for the analysis of the band edges (methods run: r²SCAN+rVV10) used 10 vCPU-minutes.", "A calculation may also rest on runs that weren't added for it."]}}